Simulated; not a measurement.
{"material": "amorphous Nd₂O₃ on monolayer MoTe₂", "family": "amorphous insulators on monolayer channels", "design": {"channel": "MoTe2", "host": "Nd", "guest": null, "share": 0.5, "nitrogen": 0}, "what": "band alignment of amorphous Nd₂O₃ and monolayer MoTe₂, as the mean of 16 stacks", "method": "A stack is periodic, with one perfect trigonal prismatic sheet of 12 formula units between the two faces of a film of the insulator. The film was melted and quenched alone by the learned potential PET-MAD, with every mass set to 25 u, and four hydrogens on each face, which extra anions balance (two H₂O in an oxide). Restraints kept it within 21 Å, the anions apart, and each hydrogen on an anion near its face. That potential, with D3's dispersion, laid the sheet on the film and set the stack's height. Then r²SCAN+rVV10 relaxed its atoms for up to about eight steps at Γ, and r²SCAN at one other k-point lined up the sheet and the film's middle by the potentials at their atoms. The insulator's edges are medians over 6 cells of the glass alone, which PET-MAD quenched and r²SCAN relaxed. They are from PBE0 with 1/ε∞ of exact exchange, in one snapshot of PET-MAD's zero-point and 300 K vibrations. The sheet is cut from the 2H crystal, as r²SCAN+rVV10 relaxes that. Its edges are the free sheet's in HSE06, each moved as spin–orbit coupling moves r²SCAN's. The code is our DFT code, but for the crystal, the spin–orbit shifts and the glass's ε∞, which are VASP's. The optical permittivity is from r²SCAN in VASP.", "check_against_measurements": {"summary": "This method failed its check, against 20 barriers for holes by photoemission on MoS₂ and WS₂ of one or more layers. A change of insulator was 1.31 eV off (root mean square), where 0.5 was allowed and predicting no change gives 1.28. The values were 1.0 eV off, and the worst, one each of TiO₂ and ZnO, 2.5 eV. Three changes of channel on silica were 0.95 eV off, against 0.57. Six conduction edges by internal photoemission were from 0.4 eV too low to 1.4 eV too high. These figures are from before hydrogen was tethered to the anions in the melt. The channel's gap, which the barrier for electrons subtracts, is unchecked, as are the density, the permittivity and the bonds.", "properties": {}}, "known_limit": "Where our DFT code holds a lanthanide's 4f shell in the core, it uses pslibrary's PAW files with an added f projector. That projector was set by agreement with VASP, so a repeat in VASP isn't wholly independent.", "caveats": ["The barriers rest on the dipoles of the film's faces, which the potential and the assumed amount of hydrogen set, and the standard errors leave that out. The potential feels no long-range field, and nothing keeps a film unpolarised. So a stack's barriers are for the film's middle, between faces whose own can differ by 2 eV. An insulator that is grown on a sheet may meet it quite differently, and its screening of the sheet's gap isn't included.", "A stack has a gap if r²SCAN gives it over 0.3 eV at its one k-point. The others are averaged in, and the mean is unsound if they are the majority.", "The learned potential treated Nd as La. DFT has Nd with its 4f shell in the core, so the edges leave out any 4f levels.", "By our own rule, a cell is partly crystallised if its cations' strongest Bragg peak is over half a perfect crystal's. Glassy ones have 0.15 to 0.4 of it, and some lie between.", "The hybrid's gaps of these glasses can miss those of real films by about 2 eV either way. Silica's is 9.9 eV against a measured 8.9 (Afanas'ev and Stesmans, 2000).", "The quick quench leaves defects in some films, such as molecules of water, or silicon with under four anions."], "percent_of_stacks_with_a_gap": 93.75, "channel_gap_ev": 1.373, "values": {"electron_barrier_ev": 2.948, "hole_barrier_ev": 0.632, "insulator_gap_ev": 4.952, "density_g_cm3": 6.466, "optical_permittivity": 4.085}, "standard_errors_of_sampling": {"electron_barrier_ev": 0.117, "hole_barrier_ev": 0.108, "insulator_gap_ev": 0.073, "density_g_cm3": 0.069, "optical_permittivity": 0.032}, "standard_deviation_between_stacks_ev": 0.405, "with_the_glass_edges_from": {"r2scan": {"electron_barrier_ev": 2.471, "hole_barrier_ev": -0.284}, "hse06": {"electron_barrier_ev": 2.761, "hole_barrier_ev": 0.367}, "dielectric_dependent_pbe0_at_rest": {"electron_barrier_ev": 3.084, "hole_barrier_ev": 0.73}}, "partly_crystallised_but_counted_with_the_rest": {"stacks": "5 of 16", "cells_of_the_glass": "1 of 6"}, "estimate_for_four_sheets": {"how": "No such stack was calculated. Four free sheets' edges are placed by the potentials at their outermost sheet's atoms, in the monolayer's line-up. They are from a 6×6 k-mesh, which can widen the gap by about 0.1 eV.", "electron_barrier_ev": 2.968, "hole_barrier_ev": 0.625, "channel_gap_ev": 1.36}, "definitions": "The barrier for holes is the channel's valence edge less the insulator's, and that for electrons is the insulator's conduction edge less the channel's. By our own rule, the glass's valence edge passes over one filled level for every 20 anions, which in oxides usually puts it 0.2 to 0.7 eV under the highest, and with nitrogen can put it further. Its conduction edge passes over up to as many empty levels that are spread over fewer than ten atoms.", "run_times": ["r²SCAN and HSE06 on the channel in our DFT code, 2 runs (3 to 12 atoms): 17 to 235 s each on 16 vCPUs (AMD EPYC, Intel Xeon).", "melt, quench and vibrations of the glass with PET-MAD, 6 runs (95 atoms): 1,860 to 2,078 s each on 4 vCPUs (AMD EPYC).", "r²SCAN relaxation of the glass in our DFT code, 6 runs (95 atoms): 143 to 691 s each on 16 vCPUs (AMD EPYC, Intel Xeon).", "levels of the glass in our DFT code, once with HSE06 and twice with dielectric-dependent PBE0, 6 runs (95 atoms): 255 to 420 s each on 16 vCPUs (AMD EPYC, Intel Xeon).", "melt and quench of the film with PET-MAD, 16 runs (137 atoms): 1,646 to 2,741 s each on 4 vCPUs (AMD EPYC).", "relaxation of the sheet on the film with PET-MAD and D3, 16 runs (173 atoms): 263 to 683 s each on 4 vCPUs (AMD EPYC, Intel Xeon).", "r²SCAN+rVV10 relaxation of the stack in our DFT code, 16 runs (173 atoms): 135 to 342 s each on 16 vCPUs (AMD EPYC, Intel Xeon)."]}